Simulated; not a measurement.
{"formula": "Al2Te2O7", "space_group": "C2/c", "property": "spin–orbit splittings at the band edges", "method": {"name": "r²SCAN with spin–orbit coupling", "program": "dft", "known_error": "In our tests on 11 semiconductors with no atom heavier than tellurium, r²SCAN's split-off energies were typically 5% under the measured ones (in Carrier and Wei, arXiv:cond-mat/0403409), while its gaps are usually too narrow, and its spin splittings have had only one test against measurement (Sakano et al., arXiv:1205.3005)."}, "notes": ["The bands, and so the gap, were made self-consistent with spin–orbit coupling, with no atom moved.", "The crystal has an inversion, which with time reversal keeps every level twofold, so no band's spins are split.", "Coordinates of k are in the reciprocal axes of the conventional cell.", "The remaining notes are on the crystal's structure and ground state.", "The gap in r²SCAN is typically 20 to 30% too narrow, by our tests."], "values": {"r²SCAN_gap_without_the_coupling_eV": 3.4, "r²SCAN_gap_with_the_coupling_eV": 3.38, "valence_top_at": "near k = (0.44, 0, −0.19)", "conduction_bottom_at": "zone-boundary point k = (0, 1, 0)", "valence_spin_splitting_meV": 0, "valence_spin_splitting_coefficient_α_eV_Å": 0, "conduction_spin_splitting_meV": 0, "conduction_spin_splitting_coefficient_α_eV_Å": 0}, "structure": {"cell": {"a": 7.378, "b": 7.46, "c": 11.446, "beta": 96.55}, "sites": [["Al", "8f", 0.0634, 0.1721, 0.488], ["Te", "8f", 0.2194, 0.4824, 0.1914], ["O", "4e", 0, 0.5909, 0.25], ["O", "8f", 0.0673, 0.048, 0.915], ["O", "8f", 0.0819, 0.3181, 0.0986], ["O", "8f", 0.2166, 0.3052, 0.5928]], "relaxed_in": "r²SCAN", "starting_structure": "a calculated one from the Alexandria database"}, "ground_state": {"method": "r²SCAN", "program": "dft", "energy_above_hull_meV_per_atom": 93, "magnetic_order": "none"}, "notes_on_the_results": {"notes": ["Without the coupling, neither edge is a threefold level that lies clear of the other bands, so no split-off energy is given."]}, "run_times": {"this_property": ["r²SCAN+SOC single point with band energies (22 atoms, 30 k-points, with a search for the band edges over many further k-points): 18 s on 16 vCPUs (AMD EPYC)."]}}